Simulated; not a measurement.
{"formula": "Ca6HfO8", "space_group": "Fm-3m", "property": "surface energy and band edges", "of": {"face": "(2 1 0)", "terminations": ["O, with Ca4O2 at 0.13 Å beneath it as cut", "O, with Ca2HfO2 at 0.25 Å beneath it as cut"]}, "method": {"name": "r²SCAN on a slab, with HSE06 for the band edges that are marked so", "program": "dft", "known_error": "In our tests on ten faces, ionisation energies were on average 0.4 eV off in HSE06 and 0.8 in r²SCAN, and up to 1.1 and 1.7 too low (MgO), and seven faces' affinities 0.3 and 0.4 eV off on average, and up to 0.9 and 1.2; the surface energy is untested."}, "notes": ["The band edges are the crystal's own, and leave out the face's states in the gap, which either side may hold.", "The cut breaks 17.7 Ca–O (2.38 to 2.40 Å) and 3.0 Hf–O (2.10 Å) bonds per nm², for the two new faces together.", "The slab's two sides differ, so its energy and stress are their means, and any pair of numbers is in the order of the terminations.", "The slab is bare and stoichiometric. A learned potential (PET-OMat) chose its cut and starting positions, from which r²SCAN relaxed it, with its middle held. A reconstruction may have been missed.", "The values leave out spin–orbit coupling.", "The remaining notes are on the crystal's structure and ground state.", "The gap in r²SCAN is typically 20 to 30% too narrow, by our tests."], "caution": "Some of these results are doubtful; see the notes after them.", "structure": {"cell": {"a": 9.529}, "sites": [["Ca", "24d", 0, 0.25, 0.25], ["Hf", "4a", 0, 0, 0], ["O", "8c", 0.25, 0.25, 0.25], ["O", "24e", 0.2202, 0, 0]], "relaxed_in": "r²SCAN", "starting_structure": "a calculated one from the Materials Project", "slab": {"atoms": 120, "thickness_A": 17.0, "surface_cell": {"a": 9.53, "b": 11.67, "gamma": 114.1}}}, "values": {"mean_surface_energy_J_per_m2": 1.32, "ionisation_energy_eV": [4.71, 5.39], "electron_affinity_eV": [0.01, 0.69], "ionisation_energy_hse06_eV": [5.36, 6.05], "electron_affinity_hse06_eV": [-0.48, 0.21], "filled_surface_states_above_valence_top_eV": 0.79, "empty_surface_states_below_conduction_bottom_eV": 0.87, "mean_tensile_surface_stress_averaged_over_directions_N_per_m": 0.3, "outer_atoms_move_out_from_slab_middle_A": [{"O": -0.19}, {"O": -0.1}]}, "ground_state": {"method": "r²SCAN", "program": "dft", "energy_above_hull_meV_per_atom": 12, "magnetic_order": "none"}, "notes_on_the_results": {"notes": ["The lowest of the face's empty states lies only 0.88 eV under the lower of the two vacuum levels. If it's on that side, it may reach well outside the face.", "The surface stress isn't converged with thickness: a thinner slab gives 0.5 N/m.", "Another cut of this face gives 1.37 J/m², as the mean of its two sides."]}, "run_times": {"this_property": ["The learned potential PET-OMat, first guess at the structure, which DFT may not use (15 atoms): 10 s on 4 vCPUs (AMD EPYC).", "The learned potential PET-OMat, screening and relaxations of candidate slabs, 2 runs (at most 128 atoms): 56 s (1 face) and 2.6 min (7 faces) on 16 vCPUs.", "r²SCAN single point, 10 runs (cell with vacuum): from 24 s (75 atoms, 9 k-points) to 2.4 min (120 atoms, 9 k-points) on 16 vCPUs (AMD EPYC), summing to 13 min.", "r²SCAN single point, 4 runs: from 8 s (15 atoms, 54 k-points) to 31 s (45 atoms, 9 k-points, cell with vacuum) on 4 vCPUs (AMD EPYC), summing to 81 s.", "r²SCAN relaxation in a fixed cell, 6 runs (cell with vacuum): from 23 s (45 atoms, 9 k-points, 5 steps) to 82 s (120 atoms, 4 k-points, 5 steps) on 16 vCPUs (AMD EPYC), summing to 5.2 min.", "r²SCAN single point with band energies, 3 runs (9 k-points, bands at 10 k-points, cell with vacuum): from 62 s (75 atoms) to 4.2 min (120 atoms) on 16 vCPUs, summing to 8.8 min.", "r²SCAN single point with band energies (15 atoms, 3×3×3 k-mesh, bands at 1 k-point): 6 s on 4 vCPUs (AMD EPYC).", "HSE06 single point (15 atoms, 3×3×3 k-mesh): 8 s on 16 vCPUs (AMD EPYC).", "HSE06 single point (45 atoms, 4 k-points, cell with vacuum): 5.4 min on 16 vCPUs (AMD EPYC).", "HSE06 single point, 2 runs (75 atoms, 4 k-points, cell with vacuum): 30 to 36 min each on 32 vCPUs (AMD EPYC).", "Together these used 45 vCPU-hours.", "These runs were for 3 cuts of its faces together."]}}